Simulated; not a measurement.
{"formula": "Ba6AuSn2", "space_group": "P2_1/c", "property": "Mössbauer parameters", "of": {"nucleus": "119Sn"}, "method": {"name": "r²SCAN", "program": "dft", "known_error": "In our tests its isomer shifts missed 27 measured ones by 0.12 mm/s on average, and its splittings were typically a quarter off, and too large for tin(II)."}, "notes": ["The parameters are for atoms at rest. Velocities are for the γ ray of 23.87 keV. The splitting has the sign of eQVzz, for the excited level's tabulated quadrupole moment Q of −132 mb (Stone, IAEA, INDC(NDS)-0833, 2021).", "The hyperfine field rests on the calculated magnetic order, leaves out its orbital and dipolar parts, and isn't given as a value. At Sb in Pd₂MnSb it was 15% too large (Phys. Rev. C 13, OSTI 7362589).", "The isomer shift is against CaSnO₃ or SnO₂, from the density at the nucleus by a straight line that is fitted to the measured shifts of 27 sites. How well it ranks similar crystals hasn't been tested.", "Spin–orbit coupling is left out, which can move the gradients at and beside Au and Sn. In our tests it moved some heavy elements' by next to nothing, and Bi's in Bi₂Se₃ by over half.", "The gradients are those of the magnetic state, whose order, uneven filling of the orbitals or slight distortion can give a site a gradient or an asymmetry that the structure's symmetry forbids.", "The remaining notes are on the crystal's structure and ground state.", "r²SCAN can give a metal moments that are too large, or that the real one lacks, and can choose the wrong order."], "values": {"sites": {"Sn": {"isomer_shift_mm_per_s": 2.01, "quadrupole_splitting_mm_per_s": 0.55, "Vzz_1e21_V_per_m2": -6.27, "asymmetry": 0.57, "Vzz_axis": "at 54° to its shortest bond (to Ba)", "contact_hyperfine_field_T": null}}}, "structure": {"cell": {"a": 7.943, "b": 9.432, "c": 13.743, "beta": 123.96}, "sites": [["Ba", "4e", 0.0959, 0.1824, 0.4356], ["Ba", "4e", 0.2751, 0.6713, 0.4328], ["Ba", "4e", 0.3939, 0.0398, 0.2616], ["Au", "2a", 0, 0, 0], ["Sn", "4e", 0.1932, 0.1145, 0.7427]], "relaxed_in": "r²SCAN", "starting_structure": "a calculated one from the Alexandria database"}, "ground_state": {"method": "r²SCAN", "program": "dft", "energy_above_hull_meV_per_atom": 93, "magnetic_order": "ferromagnetic", "kind_of_order_is_decided_in_this_method": false}, "notes_on_the_results": {"notes": ["At Sn, a coarser mesh of k-points changes the quadrupole splitting by 0.06 mm/s.", "At Sn the calculation gives a contact hyperfine field of +6.8 T, counted as positive along the crystal's net spin moment.", "By Löwdin's projections, Sn's valence shell holds 1.45 s and 3.28 p electrons, of which the p orbital along the axis of Vzz holds 1.12 electrons, and the two across it 1.08 each on average. These counts move charge from anions to cations, so they compare only between sites with like neighbours, and to about 0.03 electron. In our tests an imbalance of under 0.2 electron followed the gradient poorly. In a few test crystals an s electron was worth about +3.6 mm/s of shift, and a p electron −0.4."]}, "run_times": {"this_property": ["r²SCAN single point with electric field gradients, with its SCF unconverged, 2 runs (18 atoms, 240 k-points, spin-polarised): 20 to 41 min each on 16 vCPUs (Intel Xeon).", "r²SCAN single point with electric field gradients (18 atoms, 240 k-points, spin-polarised): 19 min on 32 vCPUs (Intel Xeon).", "r²SCAN single point with electric field gradients (18 atoms, 120 k-points, spin-polarised): 13 min on 16 vCPUs (Intel Xeon).", "r²SCAN single point (18 atoms, 120 k-points, spin-polarised): 16 min on 16 vCPUs (Intel Xeon).", "Together these used 34 vCPU-hours."]}}